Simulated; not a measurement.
{"fragment": "C2H5", "formula": "C2H5", "covered_by": "Cl*, 10 in the cell, or 8.9 a nm²", "face": "Mo(110)", "about": "Part of a network of reactions for the thermal atomic layer deposition of Mo on itself. The slab was cut from the crystal at rev-vdW-DF2's lattice (a = 3.149 Å), and is 6.7 Å thick, with its lowest 50% of atoms held. In rev-vdW-DF2's tests of this slab with Cl, CO and an adatom, a finer k-mesh than the energies' moved an energy of adsorption by up to 0.03 eV (1.5%), a wider cell (where the site was the same) by 0.02 eV (0.8%), and more held layers by 0.02 eV (0.9%), where the percentages are of those energies' mean size. ", "method": "Plane-wave PAW DFT in our DFT code. rev-vdW-DF2 made the structures and vibrations, from starts that learned potentials proposed, and r²SCAN+rVV10, optB88-vdW and RPBE are single points on those structures. optB88-vdW is close kin to rev-vdW-DF2, so their agreement shows little. RPBE has no dispersion, so it binds large fragments too weakly, to the slab and to each other. A star marks what is adsorbed. Energies are electronic, with no zero-point energy unless they say so. PET-MAD ran with D3 dispersion. The slab is Mo64, with its lowest 32 atoms held, in a cell of 1.12 nm² by 25 Å, with a dipole correction. Its k-mesh is 2×2 shifted for structures and 3×3 for energies, which are extrapolated from a Gaussian smearing of 0.2 eV. Each energy had a search for lower electronic states. rev-vdW-DF2's also tested for a magnet, and the other methods have spin only where it found one. In a bond or a structure the slab's atoms are marked (s) and the layer's (l), and z is from the slab's highest atom under the layer alone. Atoms count as bonded within 1.22 times the sum of their covalent radii plus 0.1 Å, and hollows of different stacking aren't told apart. Wavenumbers are with the slab held still, so by the reduced mass the stretch of a bond to one of its atoms is too low, by up to about half where that atom is much the lighter. The layer is held still too, so the stretch of a heavy atom's bond to one of its light atoms can be several times too low. The layer's copies are spectators, and whatever the equation names is added to them. Every structure has that same count, which stay whole on the slab but are arranged anew, and its energy is taken against the layer alone, as its own search arranged it, which needn't be the lowest way. What is added can squeeze the spectators into the rest of a small cell, which can cost more than on a wide face at this coverage. Only a metal atom that is added, bare or in a complex, may bond to spectators, and not if one of its ligands is their like. Any other bond to one counts as another species, and so as another step. Whether such a layer would form, or last at a process's temperature, isn't tested here.", "the_layer_alone_in_rev-vdW-DF2": {"copies_by_their_bonds": {"Cl to 3 Mo": 10}}, "known_errors": ["Against 9 binding energies of H, O and small molecules on Ru, Rh and Ir, derived from measurements, the mean absolute error was 0.33 eV (29% of the mean size) in rev-vdW-DF2, 0.49 (43%) in r²SCAN+rVV10, 0.33 (29%) in optB88-vdW and 0.29 (25%) in RPBE. In rev-vdW-DF2, all of them were too strong. RPBE's error is mostly that of NH₃ and two alkanes, which it binds too weakly or not at all. In rev-vdW-DF2, 7 differences between them of over 0.2 eV (0.61 on average) were 25% off, and 100% had the right sign. So rev-vdW-DF2 missed our pass mark (0.2 eV and 25%, with differences under 50% off and 85% right in sign). Trends between faces are barely tested. No measured case had a halogen, a precursor or a large ligand, or was on Mo or a compound.", "That check is of clean faces. Among spectators only two values were checked, water's binding among O on Ru and CO's barrier to burning among O on Rh (with 0.44 of a layer, against the measured 0.5), and the mean absolute error was 0.18 eV (20% of the mean size) in rev-vdW-DF2, 0.33 (37%) in r²SCAN+rVV10, 0.18 (21%) in optB88-vdW and 0.27 (30%) in RPBE. These are too few for a pass.", "A lower arrangement may exist. A fragment that is no step's reactant has seldom had such a start.", "Of 161 random states and tops on covered faces, a search twice as long from another seed found one lower by over 0.1 eV for 29 (18%), by 1.12 eV at most, and only a higher one for 25. It found one for 1 of the 2 that had none.", "In 14 random cases with no spin in the narrower cells, VASP's r²SCAN+rVV10 gave the saddles' heights over their two ends within 0.008 eV of this program's on average (1.0% of their mean size), and 0.04 eV at worst."], "search": "The learned potential PET-MAD relaxed 72 starts, and then 32 changes to the lowest. Some were set aside, as it bonded to a spectator (15 starts); it broke up (1 start). Another learned potential relaxed the lowest again. DFT relaxed 5 of the proposed structures.", "reaction": "2 CH4(g) → C2H5* + 1.5 H2(g)", "its_energy_eV": {"covered": {"rev-vdW-DF2": 2.1, "r²SCAN+rVV10": 2.11, "optB88-vdW": 2.15, "RPBE": 3.41, "range": "1.31 eV, 54% of their mean size (0.05 eV without RPBE)", "signs": "agree"}, "clean": {"rev-vdW-DF2": 0.4, "r²SCAN+rVV10": 0.38, "optB88-vdW": 0.49, "RPBE": 1.32}}, "rise_from_the_clean_face_eV": {"rev-vdW-DF2": 1.7, "r²SCAN+rVV10": 1.73, "optB88-vdW": 1.66, "RPBE": 2.09, "range": "0.43 eV, 24% of their mean size (0.07 eV without RPBE)", "signs": "agree"}, "in_rev-vdW-DF2": {"bonded": "C to 2 Mo; H to 1 Mo", "bonded_on_the_clean_face": "C to 3 Mo; H to 1 Mo (×3); C to 1 Mo", "bonds_to_the_slab_Å": {"C1–Mo(s)": [2.34, 2.41], "H2–Mo(s)": [2.12]}, "own_bonds_Å": {"C1–H2": 1.13, "C1–H3": 1.1, "C1–C4": 1.54, "C4–H5": 1.1, "C4–H6": 1.1, "C4–H7": 1.1}, "bader_charge_e": -0.38, "bader_charges_e": {"C1": -0.38, "H2": -0.04, "H3": 0.01, "C4": 0.02, "H5": 0.01, "H6": -0.0, "H7": -0.0}, "work_function_eV": {"the_layer_alone": 4.63, "with_it": 4.42}, "wavenumbers_cm-1": "121 147 195 246 324 399 612 900 945 961 1143 1190 1355 1388 1429 1437 2650 2915 2979 2988 3016", "to_the_nearest_spectators_Å": ["H2–Cl(l) 2.47", "H3–Cl(l) 2.54", "H2–Cl(l) 2.78"], "structure_Å": "C1 0.00 0.00 1.79; H2 0.62 -0.94 1.75; H3 0.79 0.70 2.11; C4 -1.02 -0.13 2.94; H5 -1.29 0.87 3.31; H6 -0.59 -0.69 3.78; H7 -1.95 -0.62 2.64; Mo(s) 0.07 -1.25 -0.27; Mo(s) -0.89 1.10 -0.07; Cl(l) -0.92 -2.85 1.41; Cl(l) 2.74 2.24 1.62; Cl(l) 2.36 -3.10 1.75"}, "run_times": ["a search for a fragment's layers with the learned potential PET-MAD (80 atoms): 1,005 s on 16 vCPUs (AMD EPYC).", "anneals by molecular dynamics, and relaxations with a learned potential, and not DFT (74 atoms): 76 s on one shared H100.", "relaxations with a learned potential, and not DFT, 2 runs (74 to 81 atoms): 1 to 2 s each on one shared H100.", "rev-vdW-DF2 relaxation of a slab in our DFT code, 10 runs (74 to 81 atoms): 46 to 413 s each on 16 vCPUs (AMD EPYC, Intel Xeon).", "rev-vdW-DF2 single point on a slab in our DFT code, with a search for lower electronic states, 5 runs (74 to 81 atoms): 24 to 527 s each on 16 vCPUs (AMD EPYC, Intel Xeon).", "a search for a fragment's poses with the learned potential PET-MAD (71 atoms): 98 s on 16 vCPUs (AMD EPYC).", "a search for a fragment's poses among spectators with the learned potential PET-MAD (81 atoms): 236 s on 16 vCPUs (AMD EPYC).", "r²SCAN+rVV10 single point on a slab in our DFT code, with a search for lower electronic states, 2 runs (74 to 81 atoms): 152 to 509 s each on 16 vCPUs (AMD EPYC, Intel Xeon).", "optB88-vdW single point on a slab in our DFT code, with a search for lower electronic states, 2 runs (74 to 81 atoms): 42 to 133 s each on 16 vCPUs (AMD EPYC, Intel Xeon).", "RPBE single point on a slab in our DFT code, with a search for lower electronic states, 2 runs (74 to 81 atoms): 41 to 43 s each on 16 vCPUs (AMD EPYC).", "rev-vdW-DF2 force constants of an adsorbate by finite differences in our DFT code, 2 runs (81 atoms): 375 to 563 s each on 16 vCPUs (AMD EPYC, Intel Xeon)."]}